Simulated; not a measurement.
{"material": "amorphous SiO₂/largely crystalline HfO₂ with an oxide layer of 75% Ga and 25% Ba", "family": "dipole layers between amorphous silica and largely crystalline hafnia", "design": {"dopant": "Ga", "codopant": "Ba", "share": 25}, "added_cations_1e14_per_cm2": {"Ba": 1.81, "Ga": 5.44}, "method": "Learned potentials made this structure. NEP89 quenched the two films, and PET-MAD relaxed them, and then, with every mass set to 25 u, melted the middle of the stack at 5000 K, held it at 3200 K for 4.5 ps, cooled it to 1400 K in 9 ps and then to 100 K, and relaxed it. r²SCAN at 500 eV (PAW, Γ point, dipole correction) then relaxed it for up to 12 steps, towards 0.12 eV/Å. Atoms tagged 0 stayed where the potentials put them, and those tagged 2 moved as one body. The undoped stacks' and crystalline oxides' values were calculated beforehand in the DFT code, with the same PAW files. A threshold shift is the vacuum step of a blank, which is the same stack with a layer of HfO₂, less this stack's.", "check_against_measurements": "This method missed its check: for six elements, differences between mean shifts were 0.32 V off, where 0.25 was allowed and predicting no change gives 0.44. That supports a large change's direction, and not its size. The other quantities are unchecked. No measured shift was compared for Ba. No measured shift was compared for Ga.", "limits": "There is no silicon channel, gate metal or fixed charge, and the layer was put at the interface by hand. The potentials have no explicit long-range electrostatics. PET-MAD's energies favour large dipoles more than r²SCAN's do, so it probably exaggerates differences between layers. The slab's free faces can set its gap. The melt's height is fixed by an assumed volume for each oxide, which the added thickness mostly repeats.", "note": "This is one small glass. Its step scatters from glass to glass by 0.6 to 1.2 V, depending on the layer, so only the mean of many is a prediction. A state's shares are as the DFT code divides it among the atoms, and another division would give other shares.", "zero_of_the_shifts": "The blank only adds HfO₂ to HfO₂, which should shift nothing, yet its vacuum step lies 0.26 ± 0.05 V from that of the stack with no layer, for an unknown cause. So the zero of these shifts is unsure by about that much, and those from the blank were mostly more negative than the measured ones.", "threshold_shift_of_all_cells_V": {"mean": -0.39, "standard_error": 0.079, "cells": 128, "mean_from_the_stack_with_no_layer": -0.126}, "r2SCAN": {"vacuum_step_hafnia_less_silica_eV": -0.635, "slab_gap_eV": 4.357, "highest_filled_state_shares": {"O": 0.95, "Si": 0.0, "Hf": 0.04, "Ga": 0.0, "Ba": 0.0}, "lowest_empty_state_shares": {"O": 0.62, "Si": 0.1, "Hf": 0.08, "Ga": 0.17, "Ba": 0.03}, "threshold_shift_V": -0.281, "largest_force_left_eV_per_angstrom": 0.085, "dopants": {"Ba": {"effective_coordination_number": 6.48, "oxygen_bond_angstrom": 2.764, "share_of_its_oxygens_on_Si": 0.62, "share_of_its_oxygens_on_Hf": 0.46}, "Ga": {"effective_coordination_number": 4.12, "oxygen_bond_angstrom": 1.879, "share_of_its_oxygens_on_Si": 0.5, "share_of_its_oxygens_on_Hf": 0.59}}, "Si_O_Si_bridges": 40, "oxygens_on_one_Si": 16, "O_O_bonds": 0}, "structure_from_the_learned_potentials": {"cell_angstrom": [10.5, 10.5, 29.0], "elements": "O O O O O O O O O O Si O O Si O Si O Si Si Si O O Si O Si Si O O O O O O O O O Si Si Si Si O O O O Si Si Si Si O O O O O O Si O Si Si Si O Si Si O O O Si O O O O O O O O O Hf O O Hf O O O O Hf Hf O Hf Hf O O O O O O O Hf Hf Hf O O O Hf O O O O Hf O O O O O Hf Hf O O O O Hf O O O Hf Hf O O Hf Hf O O O Hf O Hf O O Hf Hf O Hf O Hf O O O O O Ga Ga O Ba Ga O O Ga O Ba O O O Ga O O Ga", "tags": "1111110101100110011011001100011111101000000011001010110101000101010000002122121222221111211211111221122111122212122222112121221122222111112122111111111111111111111", "positions_angstrom": [[3.257, 6.905, 16.205], [5.8, 5.426, 12.152], [9.625, 9.993, 10.964], [1.235, 0.664, 10.145], [8.562, 6.742, 11.172], [5.312, 0.935, 13.399], [4.453, 9.65, 6.822], [1.064, 9.583, 13.009], [8.537, 1.467, 6.373], [7.7, 4.574, 10.059], [4.547, 4.526, 11.59], [7.376, 3.233, 5.06], [0.946, 4.693, 7.062], [5.252, 0.482, 15.034], [5.735, 0.49, 10.838], [6.876, 3.673, 8.984], [5.668, 2.308, 6.585], [5.896, 1.664, 12.023], [0.865, 2.326, 10.304], [7.638, 4.477, 6.101], [10.404, 5.009, 10.896], [6.999, 2.101, 9.382], [7.037, 1.801, 5.845], [3.736, 7.984, 8.881], [8.044, 6.98, 15.503], [10.417, 10.301, 9.594], [4.227, 7.091, 6.474], [0.634, 2.072, 6.654], [2.06, 8.692, 6.955], [9.23, 8.59, 13.024], [4.934, 2.914, 11.492], [4.069, 5.373, 10.23], [9.37, 6.508, 16.342], [9.773, 2.397, 10.498], [3.399, 4.609, 12.694], [10.15, 5.696, 7.086], [8.254, 7.352, 12.654], [1.544, 3.213, 7.391], [5.978, 0.838, 9.232], [6.539, 0.26, 5.468], [0.088, 8.867, 8.788], [5.784, 6.479, 8.451], [7.687, 3.846, 7.599], [4.573, 2.698, 7.711], [5.437, 7.007, 12.456], [4.637, 6.81, 9.627], [0.469, 8.68, 7.206], [9.09, 5.178, 5.96], [4.938, 7.614, 11.013], [5.279, 3.87, 8.626], [6.582, 6.663, 16.201], [10.352, 9.984, 6.43], [3.998, 1.375, 15.582], [10.074, 9.875, 12.54], [9.738, 0.863, 8.56], [2.74, 2.424, 15.646], [5.798, 6.813, 6.843], [9.076, 5.519, 10.165], [4.536, 1.378, 8.667], [9.944, 0.983, 6.96], [3.575, 8.362, 7.292], [6.737, 7.912, 12.73], [6.461, 5.6, 6.014], [1.727, 1.889, 14.479], [6.073, 9.755, 6.685], [1.601, 2.893, 11.626], [9.519, 5.755, 8.579], [6.605, 8.215, 6.533], [3.15, 3.108, 7.05], [6.627, 10.364, 8.101], [1.504, 2.949, 8.979], [10.481, 7.232, 6.688], [4.677, 1.32, 22.122], [1.238, 0.278, 18.362], [1.175, 8.041, 23.512], [1.172, 9.295, 21.929], [9.727, 0.188, 16.338], [6.424, 5.456, 22.412], [6.592, 0.834, 15.894], [1.177, 6.569, 22.124], [6.423, 4.082, 23.882], [8.171, 9.297, 21.929], [9.924, 5.458, 22.412], [4.676, 2.789, 23.514], [6.278, 7.927, 20.116], [1.319, 4.208, 19.859], [10.221, 1.691, 17.625], [10.34, 2.896, 19.341], [8.174, 6.572, 22.122], [1.39, 5.481, 18.227], [4.739, 2.542, 18.252], [1.178, 4.044, 21.932], [5.181, 7.972, 17.902], [6.402, 0.042, 20.266], [3.052, 5.596, 14.401], [1.174, 9.284, 19.686], [3.074, 1.29, 18.606], [2.926, 1.642, 23.94], [2.924, 4.083, 23.89], [0.374, 8.028, 18.367], [8.305, 3.679, 19.713], [9.92, 1.643, 23.939], [2.926, 6.893, 23.94], [8.097, 5.014, 18.288], [6.492, 2.747, 20.009], [6.488, 6.479, 18.624], [8.152, 8.595, 15.437], [6.424, 9.333, 23.887], [8.175, 1.325, 22.113], [4.675, 6.572, 22.12], [2.953, 10.411, 20.264], [9.922, 0.207, 22.413], [4.694, 3.965, 19.782], [6.423, 6.891, 23.939], [9.924, 6.893, 23.938], [4.68, 9.296, 21.927], [4.672, 4.044, 21.931], [2.924, 0.207, 22.412], [2.901, 7.968, 19.286], [9.834, 10.062, 20.234], [1.174, 1.32, 22.129], [4.626, 9.037, 19.668], [4.676, 8.041, 23.512], [9.972, 5.292, 20.219], [2.925, 9.334, 23.881], [8.174, 2.791, 23.508], [6.367, 1.288, 18.576], [6.397, 5.231, 20.266], [8.174, 4.049, 21.926], [6.429, 1.64, 23.936], [8.174, 8.041, 23.513], [9.923, 4.085, 23.883], [6.427, 0.204, 22.411], [3.018, 5.254, 20.358], [2.808, 2.776, 19.895], [9.886, 6.289, 18.269], [7.991, 9.176, 19.827], [4.425, 7.018, 13.73], [1.174, 2.793, 23.516], [4.639, 0.029, 18.301], [2.925, 5.455, 22.416], [9.919, 9.334, 23.884], [8.347, 7.482, 18.843], [4.634, 5.433, 18.354], [8.32, 6.393, 13.984], [1.241, 5.691, 13.712], [9.028, 2.309, 12.106], [7.982, 10.153, 16.309], [9.648, 0.843, 13.238], [2.849, 0.624, 12.342], [10.409, 2.199, 14.522], [7.303, 2.242, 12.375], [2.017, 2.244, 17.1], [0.741, 4.458, 12.421], [10.031, 2.879, 16.127], [0.543, 8.528, 15.499], [9.888, 3.46, 13.272], [4.878, 9.418, 15.143], [3.213, 3.942, 15.452], [4.959, 7.824, 16.05], [8.253, 2.074, 18.305], [7.516, 10.043, 18.084], [3.055, 6.465, 18.125]]}, "structure_after_r2SCAN": {"cell_angstrom": [10.5, 10.5, 29.0], "elements": "O O O O O O O O O O Si O O Si O Si O Si Si Si O O Si O Si Si O O O O O O O O O Si Si Si Si O O O O Si Si Si Si O O O O O O Si O Si Si Si O Si Si O O O Si O O O O O O O O O Hf O O Hf O O O O Hf Hf O Hf Hf O O O O O O O Hf Hf Hf O O O Hf O O O O Hf O O O O O Hf Hf O O O O Hf O O O Hf Hf O O Hf Hf O O O Hf O Hf O O Hf Hf O Hf O Hf O O O O O Ga Ga O Ba Ga O O Ga O Ba O O O Ga O O Ga", "tags": "1111110101100110011011001100011111101000000011001010110101000101010000002122121222221111211211111221122111122212122222112121221122222111112122111111111111111111111", "positions_angstrom": [[3.27, 6.621, 16.001], [5.767, 5.308, 11.985], [9.505, 9.972, 10.861], [1.187, 0.652, 10.121], [8.485, 6.835, 10.919], [5.227, 0.91, 13.332], [4.453, 9.65, 6.822], [1.011, 9.519, 12.803], [8.537, 1.467, 6.373], [7.699, 4.549, 10.056], [4.463, 4.471, 11.437], [7.376, 3.233, 5.06], [0.946, 4.693, 7.062], [5.201, 0.253, 14.884], [5.733, 0.458, 10.816], [6.876, 3.673, 8.984], [5.668, 2.308, 6.585], [5.833, 1.659, 11.984], [0.826, 2.319, 10.291], [7.638, 4.477, 6.101], [10.312, 5.038, 10.995], [6.994, 2.099, 9.372], [7.037, 1.801, 5.845], [3.736, 7.984, 8.881], [8.165, 6.636, 15.172], [10.384, 10.288, 9.57], [4.227, 7.091, 6.474], [0.634, 2.072, 6.654], [2.06, 8.692, 6.955], [9.21, 8.498, 12.878], [4.83, 2.854, 11.407], [3.985, 5.341, 10.095], [9.527, 6.143, 15.906], [9.735, 2.428, 10.458], [3.308, 4.649, 12.503], [10.15, 5.696, 7.086], [8.244, 7.29, 12.452], [1.544, 3.213, 7.391], [5.978, 0.838, 9.232], [6.539, 0.26, 5.468], [0.088, 8.867, 8.788], [5.784, 6.479, 8.451], [7.687, 3.846, 7.599], [4.573, 2.698, 7.711], [5.45, 6.863, 12.398], [4.601, 6.781, 9.598], [0.469, 8.68, 7.206], [9.09, 5.178, 5.96], [4.855, 7.528, 11.027], [5.279, 3.87, 8.626], [6.718, 6.245, 15.828], [10.352, 9.984, 6.43], [3.88, 0.992, 15.543], [10.003, 9.808, 12.411], [9.738, 0.863, 8.56], [2.685, 2.139, 15.46], [5.798, 6.813, 6.843], [9.055, 5.511, 10.135], [4.536, 1.378, 8.667], [9.944, 0.983, 6.96], [3.575, 8.362, 7.292], [6.721, 7.805, 12.652], [6.461, 5.6, 6.014], [1.67, 1.583, 14.326], [6.073, 9.755, 6.685], [1.557, 2.841, 11.623], [9.519, 5.755, 8.579], [6.605, 8.215, 6.533], [3.15, 3.108, 7.05], [6.627, 10.364, 8.101], [1.504, 2.949, 8.979], [10.481, 7.232, 6.688], [4.821, 0.905, 21.634], [1.413, -0.206, 17.775], [1.319, 7.626, 23.024], [1.316, 8.88, 21.44], [9.768, 0.086, 15.734], [6.568, 5.042, 21.923], [6.588, 0.576, 15.686], [1.321, 6.155, 21.636], [6.567, 3.667, 23.393], [8.315, 8.882, 21.441], [10.068, 5.044, 21.923], [4.821, 2.375, 23.025], [6.441, 7.505, 19.652], [1.457, 3.698, 19.371], [10.328, 1.319, 17.347], [10.428, 2.39, 19.092], [8.318, 6.158, 21.633], [1.499, 5.017, 17.773], [4.877, 2.157, 17.806], [1.322, 3.629, 21.444], [5.371, 7.628, 17.452], [6.542, -0.396, 19.794], [3.039, 5.34, 14.344], [1.33, 8.877, 19.212], [3.232, 0.876, 18.147], [3.07, 1.227, 23.451], [3.068, 3.668, 23.402], [0.54, 7.576, 17.954], [8.388, 3.302, 19.287], [10.064, 1.228, 23.451], [3.07, 6.479, 23.451], [8.238, 4.61, 17.816], [6.594, 2.325, 19.596], [6.647, 6.083, 18.135], [8.239, 8.254, 15.215], [6.568, 8.919, 23.399], [8.319, 0.91, 21.625], [4.819, 6.157, 21.632], [3.086, 10.03, 19.775], [10.066, -0.208, 21.924], [4.845, 3.551, 19.315], [6.567, 6.476, 23.45], [10.068, 6.478, 23.449], [4.825, 8.881, 21.438], [4.816, 3.63, 21.442], [3.068, -0.207, 21.923], [3.061, 7.572, 18.927], [9.995, 9.682, 19.73], [1.318, 0.905, 21.64], [4.806, 8.64, 19.217], [4.82, 7.626, 23.023], [10.112, 4.851, 19.74], [3.069, 8.919, 23.392], [8.319, 2.376, 23.02], [6.506, 0.9, 18.138], [6.579, 4.797, 19.778], [8.319, 3.634, 21.438], [6.573, 1.225, 23.448], [8.318, 7.627, 23.024], [10.067, 3.67, 23.395], [6.571, -0.21, 21.923], [3.125, 4.86, 19.836], [2.993, 2.335, 19.496], [10.02, 5.829, 17.815], [8.15, 8.755, 19.355], [4.545, 6.779, 13.756], [1.319, 2.378, 23.028], [4.803, -0.371, 17.848], [3.07, 5.04, 21.928], [10.064, 8.92, 23.396], [8.514, 7.08, 18.368], [4.782, 5.052, 17.911], [8.387, 6.158, 13.606], [1.21, 5.554, 13.767], [8.952, 2.292, 12.053], [8.066, 9.903, 15.866], [9.508, 0.737, 13.081], [2.85, 0.453, 12.146], [10.324, 1.874, 14.463], [7.218, 2.289, 12.325], [2.014, 2.08, 16.947], [0.649, 4.355, 12.471], [10.151, 2.719, 16.05], [0.678, 8.252, 15.268], [9.86, 3.289, 13.298], [4.905, 9.183, 14.842], [3.289, 3.587, 15.16], [5.021, 7.489, 15.637], [8.361, 1.725, 17.903], [7.767, 9.716, 17.656], [3.14, 6.013, 17.883]]}, "run_times": ["melt and quench of 2 cells with the learned potential PET-MAD, 64 runs (163 atoms): 2,168 to 7,586 s each on 4 vCPUs (AMD EPYC, Intel Xeon).", "r²SCAN relaxation, 128 runs (163 atoms): 116 to 710 s each on 16 vCPUs (AMD EPYC, Intel Xeon).", "HSE06 single point, 4 runs (163 atoms): 454 to 679 s each on 16 vCPUs (AMD EPYC)."]}